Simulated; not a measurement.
{"formula": "InCrF6", "space_group": "R-3", "property": "dielectric response", "method": {"name": "r²SCAN+U (U = 1 eV on Cr) finite displacements for the vibrations and the Born charges, by forces and Berry phases, and HSE06 perturbation theory for the electronic permittivity, at 0 K, in its magnetic order", "program": "dft", "known_error": "In our tests of this method on magnetic insulators in which HSE06 gave a value, most of them with a U, the electronic permittivity was typically 5% from the measured one (12 crystals, whose mean errors reached 10%), and the static one typically 7% (15, many measured at room temperature, whose mean errors reached 21%)."}, "notes": ["Perturbation theory here doesn't take r²SCAN with spin, so the electronic permittivity is HSE06's, on the same structure.", "The indices and the reflectance, at normal incidence, hold well below the gap and above the vibrations, and the polarisability is by Clausius and Mossotti's relation. A single permittivity is a mean over directions, and the single index and the reflectance follow from the mean electronic permittivity. The principal indices are listed lowest first, and the birefringence is their spread.", "Tensors have x along a and y in the plane of a and b, and a Born tensor is that of the atom at its site's listed position, with a row for each direction of the field.", "The listed frequencies are harmonic, at Γ and transverse, with each degenerate set given once. Stability away from Γ wasn't calculated.", "The remaining notes are on the crystal's structure and ground state.", "In our tests on five chlorides and bromides, the gap in r²SCAN with a U was up to 1.5 eV too narrow. We have tested no fluoride, whose gap may be several eV too narrow.", "r²SCAN+U can choose the wrong magnetic order, or give one to a crystal that really has none."], "caution": "The crystal's structure or ground state is in some doubt; see the notes after the results.", "structure": {"cell": {"a": 5.101, "c": 13.919}, "sites": [["In", "3a", 0, 0, 0], ["Cr", "3b", 0, 0, 0.5], ["F", "18f", 0.0171, 0.3747, 0.2466]], "relaxed_in": "r²SCAN+U (U = 1 eV on Cr)", "starting_structure": "a calculated one, made by putting other elements into a structure from the Materials Project or the Crystallography Open Database and relaxing it with the learned potential PET-OMat"}, "values": {"static_permittivity": 5.37, "electronic_permittivity": 2.33, "ionic_permittivity": 3.04, "refractive_index": 1.53, "principal_refractive_indices": [1.521, 1.521, 1.539], "birefringence": 0.019, "reflectance_below_the_gap": 0.043, "electronic_polarisability_Å3_per_formula_unit": 7.67, "static_permittivity_tensor": [[5.11, 0, 0], [0, 5.11, 0], [0, 0, 5.88]], "electronic_permittivity_tensor": [[2.31, 0, 0], [0, 2.31, 0], [0, 0, 2.37]], "born_charges_e": [{"site": "In", "mean": 3.46, "tensor": [[3.39, -0.35, 0], [0.35, 3.39, 0], [0, 0, 3.59]]}, {"site": "Cr", "mean": 3.28, "tensor": [[3.21, 0.38, 0], [-0.38, 3.21, 0], [0, 0, 3.4]]}, {"site": "F", "mean": -1.12, "tensor": [[-1.21, -0.4, 0.57], [-0.39, -0.99, 0.42], [0.55, 0.43, -1.17]]}], "infrared_active_frequencies_cm-1": [163, 170, 210, 248, 381, 386, 534, 536], "permittivity_that_each_adds": [0.63, 0.63, 0.36, 0.13, 0.0, 0.2, 0.41, 0.68], "other_optical_frequencies_cm-1": [136, 237, 263, 301, 475, 621], "highest_polar_longitudinal_frequency_cm-1": 669}, "ground_state": {"method": "r²SCAN+U", "program": "dft", "energy_above_hull_meV_per_atom": 0, "magnetic_order": "ferromagnetic", "kind_of_order_is_decided_in_this_method": false}, "notes_on_the_results": {"notes": ["Of the 3.04 that the ions add to the mean permittivity, 0.68 comes from the vibration at 536 cm⁻¹ (kinetic energy 75% F and 23% Cr), 0.63 from that at 170 cm⁻¹ (63% F and 35% In) and 0.63 from that at 163 cm⁻¹ (80% F and 19% In). The polar vibrations' mean frequency, weighted by what each adds and taken over inverse squares, is 224 cm⁻¹.", "The lowest optical vibration's kinetic energy is 100% F, and the highest one's 100% F.", "The structure's symmetry forbids piezoelectricity.", "For comparison, the crystal was relaxed again and calculated wholly in PBEsol, with a U of 2.8 eV on Cr. Its volume there is 1.6% larger. Its gap on the k-mesh is then 3.00 eV. That gives a mean electronic permittivity of 2.61 and a static one of 5.78, with the lowest vibration at 124 cm⁻¹. That relaxation, and any run in PBEsol with phonons or Berry phases, count in this record's times, but not in its values.", "The remaining notes are on the crystal's structure and ground state.", "The magnetic order is undecided, since the lowest states are too close to rank with confidence.", "The gap depends on the order: in r²SCAN+U and on the same k-points, another state, with opposed spins and no net moment, has a gap that is 0.21 eV wider."]}, "run_times": {"this_property": ["r²SCAN+U finite-difference Γ-point phonons with their ground state (8 atoms, 98 k-points, spin-polarised): 45 s on 16 vCPUs (Intel Xeon).", "r²SCAN+U single point with Berry-phase polarisation, 9 runs (8 atoms, 5×5×5 k-mesh, spin-polarised): 12 to 34 s each on 4 vCPUs (Intel Xeon), summing to 4.5 min.", "HSE06 single point (8 atoms, 3×3×3 k-mesh, spin-polarised): 8 s on 16 vCPUs (Intel Xeon).", "HSE06 DFPT permittivity and Born charges with their ground state (8 atoms, 3×3×3 k-mesh, further k-points of its own for the field's response, spin-polarised): 55 s on 16 vCPUs (Intel Xeon).", "PBEsol+U single point, 2 runs (8 atoms, spin-polarised): 7 s (98 k-points) and 10 s (7×7×7 k-mesh) on 4 vCPUs (AMD EPYC).", "PBEsol+U relaxation (8 atoms, 98 k-points, spin-polarised, 7 steps): 13 s on 4 vCPUs (AMD EPYC).", "PBEsol+U single point with band energies, 2 runs (8 atoms, 7×7×7 k-mesh, spin-polarised): 10 s (bands at 7 k-points) and 20 s (bands at 92 k-points) on 4 vCPUs (AMD EPYC).", "PBEsol+U DFPT Γ-point phonons, permittivity and Born charges with their ground state (8 atoms, 162 k-points, further k-points of its own for the field's response, spin-polarised): 32 s on 16 vCPUs (Intel Xeon).", "Together these used 59 vCPU-minutes."]}}